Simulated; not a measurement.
{"formula": "BeSiAsP", "space_group": "Cc", "property": "Seebeck coefficient against doping and temperature", "of": {"carriers": "electrons"}, "method": {"name": "Boltzmann equation at a constant relaxation time, on HSE06's bands with spin–orbit coupling, as our own script fitted them to its levels and r²SCAN's", "program": "The DFT code and BoltzTraP2 26.3.1"}, "notes": ["BoltzTraP2 interpolated the bands from 618 k-points that symmetry leaves distinct, and misses further points near the edges by about 2 meV.", "Each mass is that of one parabolic band with as many electrons and the same conductivity or Seebeck coefficient.", "The values without an axis are for grains of all orientations side by side. In so low a symmetry the axes are the conductivity's principal ones, which are found anew at each doping and temperature.", "While one sign of carrier conducts, the coefficient depends on how the relaxation time changes with energy, and not on its length. The second set of values has scattering in proportion to the density of states, which in doped crystals missed measurements by more, nearly always falling short, and sometimes had the wrong sign.", "The highest power factor is sought among the dopings of 10¹⁷ to 10²¹ per cm³ that give the coefficient the carriers' own sign, and leave the Fermi level within 0.5 eV of the gap.", "Doping only moves the Fermi level in the static crystal's bands, which is crude at 10²¹ per cm³. Phonon drag and polarons are left out, and whether the crystal can be so doped or so heated isn't calculated.", "The remaining notes are on the crystal's structure and ground state.", "The gap in r²SCAN is typically 20 to 30% too narrow, by our tests."], "caution": "Some of these results are doubtful; see the notes after them.", "values": {"net_doping_per_cm3": [1e+18, 1e+19, 1e+20, 1e+21], "seebeck_coefficient_microvolt_per_K": {"300 K": [-493, -297, -121, -34], "600 K": [-582, -384, -196, -67], "900 K": [-638, -440, -248, -98]}, "seebeck_coefficient_with_scattering_by_density_of_states_microvolt_per_K": {"300 K": [-443, -251, -87, -16], "600 K": [-531, -334, -148, -33], "900 K": [-582, -384, -193, -53]}, "seebeck_coefficient_by_axis_microvolt_per_K": {"best conducting": {"300 K": [-492, -296, -119, -34], "600 K": [-579, -382, -194, -67], "900 K": [-636, -438, -247, -98]}, "second": {"300 K": [-495, -299, -124, -36], "600 K": [-586, -389, -200, -69], "900 K": [-643, -445, -253, -100]}, "third": {"300 K": [-491, -295, -119, -32], "600 K": [-579, -382, -192, -63], "900 K": [-634, -436, -243, -93]}}, "conductivity_over_relaxation_time_1e18_per_ohm_m_s": {"300 K": [0.079, 0.78, 7.5, 59], "600 K": [0.073, 0.73, 7.1, 59], "900 K": [0.069, 0.69, 6.7, 58]}, "conductivity_over_relaxation_time_by_axis_1e18_per_ohm_m_s": {"best conducting": {"300 K": [0.089, 0.89, 8.5, 67], "600 K": [0.082, 0.82, 7.9, 66], "900 K": [0.076, 0.76, 7.4, 65]}, "second": {"300 K": [0.077, 0.77, 7.5, 65], "600 K": [0.074, 0.74, 7.3, 64], "900 K": [0.071, 0.71, 7.0, 63]}, "third": {"300 K": [0.069, 0.69, 6.6, 46], "600 K": [0.064, 0.64, 6.1, 46], "900 K": [0.059, 0.59, 5.7, 46]}}, "undoped_seebeck_coefficient_microvolt_per_K": {"900 K": -92}, "undoped_seebeck_coefficient_with_scattering_by_density_of_states_microvolt_per_K": {"900 K": -120}, "undoped_seebeck_coefficient_by_axis_microvolt_per_K": {"best conducting": {"900 K": -35}, "second": {"900 K": -126}, "third": {"900 K": -131}}, "undoped_conductivity_over_relaxation_time_1e18_per_ohm_m_s": {"900 K": 0.00036}, "undoped_conductivity_over_relaxation_time_by_axis_1e18_per_ohm_m_s": {"best conducting": {"900 K": 0.00042}, "second": {"900 K": 0.00036}, "third": {"900 K": 0.0003}}, "undoped_carriers_of_each_sign_per_cm3": {"900 K": 2900000000000000.0}, "fermi_level_above_the_conduction_band_bottom_eV": {"300 K": [-0.08, -0.02, 0.07, 0.32], "600 K": [-0.22, -0.1, 0.04, 0.31], "900 K": [-0.38, -0.2, -0.01, 0.3]}, "conductivity_mass_in_electron_masses": {"300 K": [0.36, 0.36, 0.37, 0.48], "600 K": [0.38, 0.38, 0.4, 0.48], "900 K": [0.41, 0.41, 0.42, 0.49]}, "seebeck_mass_in_electron_masses": {"300 K": [1.0, 0.99, 0.98, 1.1], "600 K": [0.99, 0.99, 0.99, 1.1], "900 K": [1.0, 1.0, 1.0, 1.2]}, "highest_power_factor_over_relaxation_time_1e10_W_per_m_K2_s": {"300 K": 11, "600 K": 30, "900 K": 56}, "doping_at_that_power_factor_per_cm3": {"300 K": 7e+19, "600 K": 2e+20, "900 K": 7e+20}, "seebeck_coefficient_at_that_power_factor_microvolt_per_K": {"300 K": -144, "600 K": -136, "900 K": -116}, "gap_of_these_bands_eV": 1.66}, "structure": {"cell": {"a": 7.39, "b": 7.39, "c": 6.372, "beta": 125.22}, "sites": [["Be", "4a", 0, 0.133, 0], ["Si", "4a", 0.0134, 0.3807, 0.4999], ["As", "4a", 0.1241, 0.1164, 0.7501], ["P", "4a", 0.1392, 0.3685, 0.2499]], "relaxed_in": "r²SCAN", "starting_structure": "a calculated one from the Open Quantum Materials Database"}, "ground_state": {"method": "r²SCAN", "program": "dft", "energy_above_hull_meV_per_atom": 4, "magnetic_order": "none"}, "notes_on_the_results": {"notes": ["The bands are r²SCAN's, corrected by a fit to HSE06's own levels at 63 k-points. Near the edges the fit misses a point that is left out of it by about 1 meV, on average.", "The bands have a gap of 1.66 eV, against a gap of 1.30 eV in r²SCAN with spin–orbit coupling.", "Within 0.3 eV of their bottom, the conduction bands have minima at Γ (one valley) and at the zone-boundary point k = (0, 0, 0.5) (one valley, shared by 2 bands, 0.01 eV higher). Here k is in the reciprocal axes of the conventional cell. Valleys with a barrier of under 15 meV between them count as one.", "The undoped values hang on the gap, and the coefficient above all on the assumption that electrons and holes have the same relaxation time. At 900 K they hold only for a perfect crystal, since a real one's defects can outnumber so few carriers. At 900 K the coefficient can be tens of μV/K off, since the sums count no state over 18 kT from the Fermi level. At 300 and 600 K the gap is too wide for the sums to give them."], "on_the_method": {"known_error": "In our only tests with gaps over 1 eV in r²SCAN, on three oxides and TiCoSb, whose gaps reach 2.2 eV, it fell short of all 14 measured coefficients, typically by a third."}}, "run_times": {"this_property": ["r²SCAN+SOC single point with band energies, 8 runs (8 atoms, 75 k-points): from 8 s (bands at 21 k-points) to 22 s (bands at 126 k-points) on 16 vCPUs (AMD EPYC), summing to 2.2 min.", "Gaussian-process model of a hybrid's correction to the bands, 3 runs: 2 s each on 4 vCPUs (AMD EPYC), summing to 6 s.", "HSE06+SOC single point with band energies, 2 runs (8 atoms, 60 k-points, light settings): 1.8 min (bands at 19 k-points) and 2.1 min (bands at 23 k-points) on 16 vCPUs (AMD EPYC).", "BoltzTraP2, band interpolation and Boltzmann transport (8 atoms, 14 bands, 618 irreducible k-points): 42 s on 4 vCPUs (AMD EPYC).", "BoltzTraP2, band interpolation and search for valleys (8 atoms, 14 bands, 618 irreducible k-points): 42 s on 4 vCPUs (AMD EPYC).", "Together these used 1.7 vCPU-hours."]}}